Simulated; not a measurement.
{"formula": "KNa2YSi6O15", "space_group": "Imma", "property": "point defect", "of": {"defect": "K on Na's site"}, "method": {"name": "HSE06 supercell at one k-point, with the atoms held where r²SCAN left them after a search in PBEsol, and corrected for its size", "program": "VASP 6.6.1, with our DFT code for the band gap and the permittivities, and pydefect 0.10.1 for the correction"}, "notes": ["Charges from +2 to −2 were calculated, in a supercell of 100 atoms whose images lie 10.1 Å apart. There, at one mean-value k-point, away from Γ, VASP relaxed 15 defect structures with PBEsol, and then, with r²SCAN, the best at each charge that the defect held. A relaxation stops, often at its first step in the second functional, once it is predicted to gain under 4 meV more in the first or 8 meV in the second, and that gain is counted. One that runs out of steps may have up to 50 meV left. The size correction (after Kumagai and Oba) uses a static permittivity of 5.8 to 7.6 by axis.", "An electron that might trap itself beside it wasn't sought.", "The remaining notes are on the crystal's structure and ground state.", "The gap in r²SCAN is typically 20 to 30% too narrow, by our tests."], "caution": "Some of these results are doubtful; see the notes after them.", "values": {"stable_charges": null, "transition_levels": null}, "structure": {"cell": {"a": 8.567, "b": 14.973, "c": 10.611}, "sites": [["K", "4e", 0, 0.25, 0.1803], ["Na", "8g", 0.25, 0.508, 0.25], ["Y", "4a", 0, 0, 0], ["Si", "8h", 0, 0.15, 0.7154], ["Si", "16j", 0.1722, 0.1456, 0.4686], ["O", "4e", 0, 0.25, 0.7749], ["O", "8h", 0, 0.0724, 0.8163], ["O", "8h", 0, 0.1202, 0.408], ["O", "8i", 0.2043, 0.25, 0.429], ["O", "16j", 0.1526, 0.1391, 0.6218], ["O", "16j", 0.1906, 0.0862, 0.0847]], "relaxed_in": "r²SCAN", "starting_structure": "a calculated one from the Materials Project"}, "ground_state": {"method": "r²SCAN", "program": "our DFT code", "energy_above_hull_meV_per_atom": 0, "magnetic_order": "none"}, "notes_on_the_results": {"notes": ["VASP then ran HSE06 on two of the defect's structures and on the perfect cell, with the atoms held. Those are the states that were stable in r²SCAN or might become so, and the hybrid hasn't tested any other charge. The valence-band top is the perfect cell's highest level, moved by r²SCAN's step from its k-point to the true top, and the gap of 6.7 eV is HSE06's by our DFT code.", "Its levels in HSE06 aren't settled, since the study in r²SCAN, with self-interaction taken out, traps a hole on it, and the hybrid binds it less than that study does, and by under 0.6 eV if at all, on a structure from that study.", "Counting from the valence-band top, the study from r²SCAN's energies, in the same gap, has (+1/0) at 1.01 eV. That study's energy at a charge of +1 isn't plain r²SCAN's, whose self-interaction tends to spread a carrier. The trapped hole's energy is taken from its orbital, as calculated in the same structure without that carrier. Not all of that study's levels are settled.", "These further numbers aren't settled. By HSE06's own states, at +1 and 0, (+1/0) lies 0.09 eV above the valence-band top."], "on_the_method": {"known_error": "This sort of defect wasn't checked systematically, but donors' levels deeper than 0.1 eV were 0.3 eV from measured ones on average, and anion vacancies' 0.5 eV."}}, "run_times": {"this_property": ["Our DFT code, r²SCAN single point (50 atoms, 16 k-points): 23 s on 4 vCPUs (AMD EPYC).", "Our DFT code, HSE06 single point with band energies (50 atoms, 16 k-points, bands at 2 k-points): 3.1 min on 32 vCPUs (AMD EPYC).", "Our DFT code, r²SCAN single point with band energies (50 atoms, 36 k-points, bands at 4 k-points): 26 s on 16 vCPUs (AMD EPYC).", "Our DFT code, r²SCAN DFPT Γ-point phonons, permittivity and Born charges with their ground state (50 atoms, 16 k-points, further k-points of its own for the field's response): 2.2 min on 16 vCPUs (AMD EPYC).", "pydefect, finite-size charge corrections, 18 runs: 2 to 4 s each on 4 vCPUs, summing to 53 s.", "Its runs, timed or not, include those on the perfect crystal, and the semilocal search for the defect's structures."]}}